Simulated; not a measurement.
{"formula": "Mn3Ni7Ge2", "space_group": "I4/mmm", "property": "electric field gradients and quadrupole couplings", "method": {"name": "r²SCAN", "program": "our DFT code", "known_error": "In our tests on 74 crystals, none a known magnet or with a U, 83 quadrupole couplings lay typically 10% from the measured ones, but small ones can be far off, and in four salts with nearly degenerate d orbitals Fe's Mössbauer splittings were mostly 1.6 to 3 times too large."}, "notes": ["The gradients are for atoms at rest. Vzz is the tensor's principal value of largest size. A coupling is the size of eQVzz/h, for the isotope's tabulated quadrupole moment Q (Stone, IAEA, INDC(NDS)-0833, 2021). A site's number counts its element's sites in the structure's order.", "The gradients are those of the magnetic state, whose order, uneven filling of the orbitals or slight distortion can give a site a gradient or an asymmetry that the structure's symmetry forbids. Where it makes a site's atoms differ, the largest is given. An NQR line leaves out the hyperfine field of that order, which would split it.", "The remaining notes are on the crystal's structure and ground state.", "r²SCAN can give a metal moments that are too large, or that the real one lacks, and can choose the wrong order."], "caution": "Some of these results are doubtful; see the notes after them.", "structure": {"cell": {"a": 3.73, "c": 20.341}, "sites": [["Mn", "2a", 0, 0, 0], ["Mn", "4e", 0, 0, 0.1649], ["Ni", "2b", 0, 0, 0.5], ["Ni", "4d", 0, 0.5, 0.25], ["Ni", "8g", 0, 0.5, 0.0835], ["Ge", "4e", 0, 0, 0.3337]], "relaxed_in": "r²SCAN", "starting_structure": "a calculated one from the Alexandria database"}, "values": {"sites": {"Mn1": {"Vzz_1e21_V_per_m2": -0.53, "asymmetry": 0.0, "Vzz_axis": "along c", "isotope": "55Mn", "quadrupole_coupling_size_MHz": 4.19, "highest_NQR_line_MHz": 1.26}, "Mn2": {"Vzz_1e21_V_per_m2": -2.67, "asymmetry": 0.0, "Vzz_axis": "along c", "isotope": "55Mn", "quadrupole_coupling_size_MHz": 21.3, "highest_NQR_line_MHz": 6.38}, "Ni1": {"Vzz_1e21_V_per_m2": -1.62, "asymmetry": 0.0, "isotope": "61Ni", "quadrupole_coupling_size_MHz": 6.33, "highest_NQR_line_MHz": 3.16}, "Ni2": {"Vzz_1e21_V_per_m2": -1.37, "asymmetry": 0.0, "isotope": "61Ni", "quadrupole_coupling_size_MHz": 5.37, "highest_NQR_line_MHz": 2.69}, "Ni3": {"Vzz_1e21_V_per_m2": -1.79, "asymmetry": 0.84, "isotope": "61Ni", "quadrupole_coupling_size_MHz": 7.0, "highest_NQR_line_MHz": 3.89}, "Ge": {"Vzz_1e21_V_per_m2": 2.71, "asymmetry": 0.0, "isotope": "73Ge", "quadrupole_coupling_size_MHz": 12.9, "highest_NQR_line_MHz": 2.14}}}, "ground_state": {"method": "r²SCAN", "program": "our DFT code", "energy_above_hull_meV_per_atom": 25, "magnetic_order": "ferromagnetic"}, "notes_on_the_results": {"notes": ["By Löwdin's projections, Mn1's d orbitals hold 5.63 electrons, and dxy + dx²−y² − (dxz + dyz)/2 − dz² is −0.01, with z along the axis of Vzz; Mn2's d orbitals hold 5.68 electrons, and dxy + dx²−y² − (dxz + dyz)/2 − dz² is −0.06, with z along the axis of Vzz. These counts move charge from anions to cations, so they compare only between sites with like neighbours, and to about 0.03 electron. A positive imbalance makes Vzz more positive, but uneven p orbitals, which aren't counted, often outweigh it.", "The gradient at Ni1, Ni2 and Ni3 is less sure than the known error says. In our repeats of gradients over 0.3 × 10²¹ V/m² that passed our other checks, our DFT code's and VASP's sizes differed by over a quarter at 17 of 48 sites of Ni and 12 of 44 of Ir, against 4% of all others.", "At Ni1, Ni2, Ni3 and Ge, a coarser mesh of k-points may change the gradient by up to a quarter, or by 0.04 × 10²¹ V/m² where it is small.", "Where the asymmetry is near 1, Vzz's sign and axis say little."]}, "run_times": {"this_property": ["Our DFT code, r²SCAN single point with electric field gradients, 2 runs (12 atoms, spin-polarised): 39 s (675 k-points) and 73 s (1,600 k-points) on 16 vCPUs (AMD EPYC).", "Our DFT code, r²SCAN single point (12 atoms, 675 k-points, spin-polarised): 52 s on 16 vCPUs (AMD EPYC).", "Together these used 44 vCPU-minutes."]}}